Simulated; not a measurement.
{"formula": "Na2AgSb", "space_group": "Cmcm", "property": "large polarons", "method": {"name": "r²SCAN+rVV10, by Fröhlich's model and Feynman's solution of it, from the band masses, the Born charges and the vibrations at Γ, with the response to a field in r²SCAN", "program": "dft", "known_error": "In our tests on six simple semiconductors and halides, the electrons' coupling lay within 20% of the value that follows from measurements in five (listed by Devreese, arXiv:cond-mat/0004497) and was half of it in CuCl (whose measured phonon we took from memory), and holes, edges of d or f bands and compounds of Pb, Bi or Po weren't tested."}, "notes": ["Spin–orbit coupling is left out. Where an edge is made of the levels of Sb, other than s levels, it can change that carrier's mass severalfold, and the other values change with the mass.", "Masses are in electron masses, at the polar phonons' energy from each band edge, and α is the Fröhlich coupling. The model leaves out short-range forces, which can trap a carrier whatever its α.", "Here k is in the reciprocal vectors of the cell that is given.", "The remaining notes are on the crystal's structure and ground state.", "Without spin–orbit coupling, a narrow gap in r²SCAN+rVV10 of a compound of Sb, Te, Hg or Tl can be too wide as well as too narrow."], "caution": "Some of these results are doubtful; see the notes after them.", "structure": {"cell": {"a": 9.162, "b": 7.866, "c": 5.701}, "sites": [["Na", "8g", 0.1776, 0.3509, 0.25], ["Ag", "4a", 0, 0, 0], ["Sb", "4c", 0, 0.7084, 0.25]], "relaxed_in": "r²SCAN+rVV10", "starting_structure": "a measured one from the Crystallography Open Database"}, "values": {"electron_frohlich_coupling": 0.619, "electron_polaron_binding_meV": 12, "electron_polaron_mass_m_e": 0.43, "hole_frohlich_coupling": 0.632, "hole_polaron_binding_meV": 12, "hole_polaron_mass_m_e": 0.5, "mean_longitudinal_polar_phonon_meV": 19}, "ground_state": {"method": "r²SCAN+rVV10", "program": "dft", "energy_above_hull_meV_per_atom": 0, "magnetic_order": "none"}, "notes_on_the_results": {"notes": ["ε∞ is 10.37 and ε₀ is 15.8, and 1/ε∞ − 1/ε₀, as a mean over directions, is 0.0339. The longitudinal polar modes that screen most lie between 15 and 24 meV.", "Electrons, at Γ: the conductivity mass is 0.38, and α uses ⟨√m⟩² = 0.46. Summed over the polar modes, α is 0.62, and with a mean phonon of 19 meV the length √(ħ/2mω) is 20.8 Å. The polaron is bound by 12.0 meV, and its mass is 0.43. With the band's anisotropy, the coupling is taken to add to the polaron's mass as α = 0.79 would in a round band. By direction and band, the masses run from about 0.17 to 1.1 or more, so one mass stands for them only roughly.", "Holes, at the zone-boundary point k = (1, 0, 0): the conductivity mass is 0.44, and α uses ⟨√m⟩² = 0.48. Summed over the polar modes, α is 0.63, and with a mean phonon of 19 meV the length √(ħ/2mω) is 20.4 Å. The polaron is bound by 12.0 meV, and its mass is 0.50. With the band's anisotropy, the coupling is taken to add to the polaron's mass as α = 0.71 would in a round band. By direction and band, the masses run from about 0.29 to 1.2 or more, so one mass stands for them only roughly. Another valley at a point near k = (0, 0.5, 0), 0.13 eV further from the gap, is left out.", "With so narrow a calculated gap, ε∞ and a light band's mass can be far off, and the polarons' values with them.", "The remaining notes are on the crystal's structure and ground state.", "Learned potentials relaxed some other structures of this formula and put them higher, and DFT didn't calculate them, so one may still be lower."]}, "run_times": {"this_property": ["r²SCAN+rVV10 finite-difference Γ-point phonons with their ground state (8 atoms, 120 k-points): 48 s on 16 vCPUs (AMD EPYC).", "r²SCAN DFPT permittivity and Born charges with their ground state (8 atoms, 120 k-points, 9×9×9 k-mesh for the density and further k-points of its own for the field's response): 2.1 min on 16 vCPUs (AMD EPYC).", "r²SCAN+rVV10 single point with band energies, 5 runs (8 atoms, 120 k-points): from 6 s (bands at 21 k-points) to 16 s (bands at 18 k-points) on 4 vCPUs, summing to 60 s.", "Together these used 51 vCPU-minutes."]}}